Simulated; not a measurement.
{"series": "Loss of Me from MMe(NMe2)3 as a radical, in the gas", "what_changes": "the central atom, M", "about": "These values are gathered from the members' own records, and the series may have further members that aren't given here. A pair of members is compared in the methods that have both. The methods disagree on it if two put it in opposite orders, each by more than any stated margin, and it's otherwise too close to tell if one is within that margin. Signs are counted likewise. A percentage is null where the mean size is within the margin. Agreement between methods doesn't show that they're right.", "quantities": [{"quantity": "the reaction's enthalpy at 298 K, in kJ/mol", "methods_and_checks": [{"for": ["TiMe(NMe2)3", "ZrMe(NMe2)3"], "about": "Single points, in Gaussian bases, on PBE0-D3(BJ) structures, with shared vibrational and spin–orbit terms. CCSD(T) is in a triple-zeta basis, with MP2's correction to quadruple zeta. A member may never have been made. The check that follows covers only the members that are marked as within it. On 30 measured transition metals' bond enthalpies (nearly all to F, Cl or methyl, and none of them to Zr or Hf), ωB97M-V is off by a mean of 18 kJ/mol (4.8%), and passes the marks that were set beforehand."}, {"for": ["SiMe(NMe2)3", "GeMe(NMe2)3", "SnMe(NMe2)3"], "about": "Single points, in Gaussian bases, on PBE0-D3(BJ) structures, with shared vibrational and spin–orbit terms. CCSD(T) is in a triple-zeta basis, with MP2's correction to quadruple zeta. A member may never have been made. The check that follows covers only the members that are marked as within it. On 36 measured main-group bond enthalpies (nearly all to H, halogens or alkyls, and none of them to Ga or In), ωB97M-V is off by a mean of 10 kJ/mol (3.1%), and passes the marks that were set beforehand."}], "members": [{"member": "TiMe(NMe2)3", "note": "It's within the check.", "ωB97M-V": 265.1, "PBE0-D3(BJ)": 262.9, "r²SCAN-D4": 266.4, "ωB97M(2)": 280.9, "CCSD(T)": 283.1}, {"member": "ZrMe(NMe2)3", "ωB97M-V": 314.2, "PBE0-D3(BJ)": 297.9, "r²SCAN-D4": 284.3, "ωB97M(2)": 310.4, "CCSD(T)": 305.8}, {"member": "SiMe(NMe2)3", "note": "It's within the check.", "ωB97M-V": 397.6, "PBE0-D3(BJ)": 371.9, "r²SCAN-D4": 351.6, "ωB97M(2)": 393.0, "CCSD(T)": 385.3}, {"member": "GeMe(NMe2)3", "note": "It's within the check.", "ωB97M-V": 321.5, "PBE0-D3(BJ)": 306.1, "r²SCAN-D4": 277.4, "ωB97M(2)": 325.8, "CCSD(T)": 323.7}, {"member": "SnMe(NMe2)3", "note": "It's within the check.", "ωB97M-V": 269.1, "PBE0-D3(BJ)": 246.9, "r²SCAN-D4": 211.7, "ωB97M(2)": 269.5, "CCSD(T)": 264.4}], "agreement": {"margin": 4.0, "all methods": {"on_each_member's_sign": {"agree": 5, "disagree": 0}, "on_each_pair's_order": {"agree": 8, "disagree": 1, "too_close_to_tell": 1}}, "PBE0-D3(BJ) against ωB97M-V": {"on_each_member's_sign": {"agree": 5, "disagree": 0}, "on_each_pair's_order": {"agree": 9, "disagree": 0, "too_close_to_tell": 1}, "mean_difference": -16.4, "mean_absolute_difference_as_percent_of_the_mean_size": 5.2, "mean_absolute_difference_in_changes_between_members_as_percent_of_their_mean_size": 17.0}, "r²SCAN-D4 against ωB97M-V": {"on_each_member's_sign": {"agree": 5, "disagree": 0}, "on_each_pair's_order": {"agree": 8, "disagree": 1, "too_close_to_tell": 1}, "mean_difference": -35.2, "mean_absolute_difference_as_percent_of_the_mean_size": 11.4, "mean_absolute_difference_in_changes_between_members_as_percent_of_their_mean_size": 42.1}, "ωB97M(2) against ωB97M-V": {"on_each_member's_sign": {"agree": 5, "disagree": 0}, "on_each_pair's_order": {"agree": 9, "disagree": 0, "too_close_to_tell": 1}, "mean_difference": 2.42, "mean_absolute_difference_as_percent_of_the_mean_size": 1.8, "mean_absolute_difference_in_changes_between_members_as_percent_of_their_mean_size": 15.4}, "CCSD(T) against ωB97M-V": {"on_each_member's_sign": {"agree": 5, "disagree": 0}, "on_each_pair's_order": {"agree": 9, "disagree": 0, "too_close_to_tell": 1}, "mean_difference": -1.04, "mean_absolute_difference_as_percent_of_the_mean_size": 2.9, "mean_absolute_difference_in_changes_between_members_as_percent_of_their_mean_size": 22.4}}}, {"quantity": "the length of the bond that breaks, in Å", "methods_and_checks": ["Relaxed in PBE0-D3(BJ), in the DFT code. On 33 measured gas-phase bond lengths, PBE0-D3(BJ) is off by a mean of 0.009 Å (0.5%), and passes the marks that were set beforehand."], "members": [{"member": "TiMe(NMe2)3", "PBE0-D3(BJ)": 2.11}, {"member": "ZrMe(NMe2)3", "PBE0-D3(BJ)": 2.263}, {"member": "SiMe(NMe2)3", "PBE0-D3(BJ)": 1.869}, {"member": "GeMe(NMe2)3", "PBE0-D3(BJ)": 1.941}, {"member": "SnMe(NMe2)3", "PBE0-D3(BJ)": 2.135}]}]}